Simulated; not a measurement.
{"formula": "Pd2Se3", "space_group": "R-3c", "property": "optical response and colour of a metal", "method": {"name": "r²SCAN", "program": "dft", "known_error": "In our tests on 21 metals, its reflectance near 633 nm missed the measured one by 4 percentage points in the median, but by 19 to 28 in copper, TiN and AuAl₂, and in an earlier test by 38 in VN."}, "notes": ["The spectrum is that of independent particles, without local fields or spin–orbit coupling. The free electrons' damping isn't calculated, but taken as 0.1 eV. The transitions between bands are smeared by 0.1 eV, and their lifetimes, which would smooth peaks and dips, are left out.", "A reflectance is a flat surface's at normal incidence, and the colour is that of its mirror reflection in daylight. They and ε are means over polarisations. The film is free-standing and has that mean ε, and the sunlight is AM1.5G. The sphere is far smaller than the wavelength, and a value for a range is a mean over photon energy. The dip is the lowest clear local minimum from 390 to 750 nm, and its place is only rough.", "The lowest plasmon is taken as the first energy at which ε₁ rises through zero with an ε₂ under 2, or under 5 if that zero is sharp. The strongest peak of energy loss can lie far higher. Over 8 eV ε₁ often grazes zero, so the plasmon can be many eV wide, and another zero could have counted. Its energy hasn't been tested against measurement."], "values": {"unscreened_plasma_energy_of_free_electrons_eV": 3.66, "least_unscreened_plasma_energy_over_polarisations_eV": 3.59, "polarisation_of_plasmon_and_onset": "none, as they are those of the mean ε", "lowest_plasmon_eV": 19.42, "interband_onset_eV": null, "reflectance_percent": {"450 nm": 63, "550 nm": 60, "633 nm": 56, "650 nm": 55}, "permittivity_at_633_nm": {"ε1": -1.4, "ε2": 21}, "dip_in_reflectance": {"wavelength_nm": 690, "reflectance_percent": 54}, "interband_ε2": {"0.5 eV": 90, "0.75 eV": 58, "1 eV": 34, "1.25 eV": 24, "1.5 eV": 20, "2 eV": 21, "3 eV": 9.1, "5 eV": 2.8}, "plasmonic_quality_−ε1/ε2_at_633_nm": 0.07, "colour_CIELAB": {"L*": 82, "a*": -3, "b*": -3, "C*": 4}, "sunlight_absorbed_by_an_opaque_piece_percent": 37, "daylight_through_a_10_nm_film_percent": 21, "width_of_hyperbolic_range_eV": 0.0, "absorption_of_a_small_sphere_in_water_um2_per_um3": {"400 to 700 nm": 17, "700 to 1350 nm": 5.9}, "mean_interband_ε2_from_800_to_2500_nm": 41}, "structure": {"cell": {"a": 6.479, "c": 16.862}, "sites": [["Pd", "12c", 0, 0, 0.153], ["Se", "18e", 0.3055, 0, 0.25]], "relaxed_in": "r²SCAN", "starting_structure": "a calculated one from the Alexandria database"}, "ground_state": {"method": "r²SCAN", "program": "dft", "energy_above_hull_meV_per_atom": 56, "magnetic_order": "none"}, "notes_on_the_results": {"notes": ["The free electrons' plasma energy is 3.66 eV (3.7 across c and 3.6 along c). The mean ε₁ first rises through zero at 5.25 eV, but with an ε₂ of 2.6 that is too damped to count as a plasmon. With such a loss a zero counts only if its width is under a fifth of its energy, and this one's width is 1.70 eV. The lowest zero that is sharp, or has little loss, is the plasmon at 19.42 eV.", "The mean ε₂ of the transitions between bands is already over 1 at 0.3 eV, the lowest energy that is looked at, so no onset is given. A clear window, in which it stays under 1 just above the plasmon, is looked for only where the plasmon lies under 5 eV.", "At 633 nm, by axis, ε is 0.15 + 22i across c and −4.7 + 20i along c. Depending on the polarisation, it reflects 55% across c and 59% along c, a contrast of 3 points by the unrounded values.", "Between 0.5 and 5 eV, a small sphere of it in water absorbs with its most prominent peak at 4.42 eV, where its cross-section for each volume is 114 μm² per μm³ and ε is −2.4 + 3.5i for the polarisation that absorbs most. The sphere's plasmon needs ε₁ near −3.5 and a small ε₂.", "From 5.12 eV to 5.68 eV, ε₁ is negative for one polarisation and positive for another, and that is the widest of several such stretches. But to count as hyperbolic it has to be larger in size than ε₂ in both, and no such range is 0.05 eV wide. Within that stretch it comes nearest at 5.32 eV, where ε is 0.65 + 2.4i across c and −0.75 + 2.9i along c.", "The remaining notes are on the crystal's structure and ground state.", "Another structure of this formula, one from OQMD in space group Pmmn, lies 46 meV per atom below the crystal."]}, "run_times": {"this_property": ["r²SCAN single point with independent-particle optics (10 atoms, 7×7×7 k-mesh, 164 bands, k·p interpolation between the k-points): 2.3 min on 4 vCPUs (AMD EPYC)."]}}